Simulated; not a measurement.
{"formula": "MgZnSe2", "space_group": "Pna2_1", "property": "point defect", "of": {"defect": "Ni on Mg's site"}, "method": {"name": "HSE06 supercell at one k-point, with the atoms held where r²SCAN+rVV10 left them after a search in PBEsol, and corrected for its size", "program": "VASP 6.6.1, with our DFT code for the band gap and the permittivities, and pydefect 0.10.1 for the correction", "known_error": "Twelve levels of V to Ni in five semiconductors, none an oxide or halide, lay 0.2 eV too near the valence band on average and up to 0.75."}, "notes": ["Charges from +4 to −2 were calculated, in a supercell of 48 atoms whose images lie 9.7 Å apart. There, at one mean-value k-point, away from Γ, VASP relaxed 30 defect structures with PBEsol, and then, with r²SCAN+rVV10, the best at each charge that the defect held. A relaxation stops, often at its first step in the second functional, once it is predicted to gain under 4 meV more in the first or 8 meV in the second, and that gain is counted. One that runs out of steps may have up to 50 meV left. The size correction (after Kumagai and Oba) uses a static permittivity of 7.7 to 8.1 by axis.", "VASP then ran HSE06 on five of the defect's structures and on the perfect cell, with the atoms held. Those are the states that were stable in r²SCAN or might become so, with any other spin that lay lowest in PBEsol but that neither of the two could hold, and the hybrid hasn't tested any other charge. The valence-band top is the perfect cell's highest level, moved by r²SCAN's step from its k-point to the true top, and the gap of 3.1 eV is HSE06's by our DFT code.", "Where Ni has a partly filled d or f shell, its levels are less sure, since its structures and spins come from semilocal functionals, and a hybrid too can misplace such a shell.", "An electron that might trap itself beside it wasn't sought. Only the nearest neighbours are listed, so longer bonds may be left out.", "The remaining notes are on the crystal's structure and ground state.", "The gap in r²SCAN+rVV10 is typically 20 to 30% too narrow, by our tests."], "caution": "Some of these results are doubtful; see the notes after them.", "structure": {"cell": {"a": 7.081, "b": 8.201, "c": 6.677}, "sites": [["Mg", "4a", 0.0867, 0.1235, 0], ["Zn", "4a", 0.0802, 0.6258, 0.0021], ["Se", "4a", 0.0743, 0.6182, 0.3691], ["Se", "4a", 0.0912, 0.1324, 0.3847]], "relaxed_in": "r²SCAN+rVV10", "starting_structure": "a calculated one from the Alexandria database"}, "values": {"host_band_gap_eV": 3.12, "stable_charges": [0, -1], "transition_levels": [{"charges": "0/-1", "above_valence_band_eV": 2.21, "below_conduction_band_eV": 0.91}]}, "ground_state": {"method": "r²SCAN+rVV10", "program": "our DFT code", "energy_above_hull_meV_per_atom": 24, "magnetic_order": "none"}, "notes_on_the_results": {"notes": ["As the Fermi level rises through the gap, the defect's charge goes from 0 to −1. (0/−1) lies 2.21 eV above the valence-band top and 0.91 eV below the conduction-band bottom. No positive state was found to be stable in the gap (though the crossing (+1/0) lies only 0.06 eV inside the valence band).", "Counting from the valence-band top, the study from r²SCAN+rVV10's energies, in the same gap, has (+1/0) at 0.46 eV; (0/−1) at 2.24 eV.", "At a charge of 0, with two unpaired electrons and 88% of the atoms' spin on one Ni, it has 4 Se at 2.43 Å, where Mg had 4 Se at 2.56 Å. At a charge of −1, with one unpaired electron and 97% of the atoms' spin on one Ni, it has 4 Se at 2.43 Å, where Mg had 4 Se at 2.56 Å.", "In HSE06 some of the charge is in a band at a charge of +4 and +2, so those are left out.", "HSE06 often makes so wide a gap too narrow, by a few tenths of an eV or, in the widest, by over 2 eV, so levels may lie further from one edge or both than is given, and one just inside the true gap may be missed."]}, "run_times": {"this_property": ["Our DFT code, r²SCAN single point, 2 runs (16 atoms): 19 s (36 k-points) and 34 s (96 k-points) on 4 vCPUs (AMD EPYC).", "Our DFT code, r²SCAN single point with band energies (16 atoms, 36 k-points, bands at 72 k-points): 19 s on 16 vCPUs (AMD EPYC).", "Our DFT code, r²SCAN single point with band energies (16 atoms, 36 k-points, bands at 5 k-points): 22 s on 4 vCPUs (AMD EPYC).", "Our DFT code, HSE06 single point (16 atoms, 36 k-points): 2.2 min on 16 vCPUs (AMD EPYC).", "Our DFT code, r²SCAN single point with band energies (16 atoms, 54 k-points, bands at 4 k-points): 27 s on 4 vCPUs (AMD EPYC).", "Our DFT code, r²SCAN DFPT Γ-point phonons, permittivity and Born charges with their ground state (16 atoms, 48 k-points, further k-points of its own for the field's response): 2.1 min on 16 vCPUs (AMD EPYC).", "pydefect, finite-size charge corrections, 40 runs: 2 to 4 s each on 4 vCPUs, summing to 1.8 min.", "Its runs, timed or not, include those on the perfect crystal, and the semilocal search for the defect's structures."]}}